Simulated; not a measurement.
{"formula": "CaCo6Ga6", "space_group": "Immm", "property": "magnetocrystalline anisotropy and orbital moments", "method": {"name": "r²SCAN with spin–orbit coupling, in the projected form, by second variation, summed by tetrahedra, without the spins' canting", "program": "dft", "known_error": "On 20 ferromagnetic metals in our tests, given their measured structures and orders, it had the measured easy direction for 16 and the anisotropy constant within a factor of two for 10, but another order can reverse its sign. r²SCAN has no unique form for spins that can tilt. On 60 random magnets with small cells, in the DFT code but with smearing, older PAW data and coarser k-meshes, the spin–orbit part in its multicollinear form, which we trust less, differed from the projected form's by a median of 21%, and had the other sign for 6."}, "notes": ["The anisotropy field is 2K/M, the magnetic hardness is √(K/μ₀M²), and the bound on the energy product is for a coercivity as large as that field.", "The anisotropy is for 0 K, and includes the dipolar energy. We haven't tested the orbital moments against measurements.", "An element's sites are numbered as they come in the structure.", "The remaining notes are on the crystal's structure and ground state.", "r²SCAN puts the magnetic metals Cr, Fe and Co too low in energy beside many of their compounds, so one that has been made can seem unstable, most of all where that element is among its competing phases.", "r²SCAN can give a metal moments that are too large, or that the real one lacks, and can choose the wrong order."], "caution": "The crystal's structure or ground state is in some doubt; see the notes after the results.", "values": {"anisotropy_constant_MJ_per_m3": 1.29, "anisotropy_energy_meV_per_magnetic_atom": 0.24, "easy_axis": "b", "direction_is_clear_of_the_k_point_error": true, "anisotropy_field_T": 5.3, "magnetic_hardness_parameter": 2.06, "bound_on_the_energy_product_kJ_per_m3": 76, "spin_magnetisation_T": 0.62, "orbital_moments_μB": {"spins along b": {"Ca": -0.001, "Co1": 0.083, "Co2": 0.084, "Ga1": -0.004, "Ga2": -0.001, "Ga3": 0.0}, "spins along c": {"Ca": -0.003, "Co1": 0.069, "Co2": 0.068, "Ga1": 0.001, "Ga2": -0.003, "Ga3": -0.004}}}, "structure": {"cell": {"a": 4.961, "b": 8.473, "c": 8.56}, "sites": [["Ca", "2a", 0, 0, 0], ["Co", "4h", 0, 0.2587, 0.5], ["Co", "8k", 0.25, 0.25, 0.25], ["Ga", "4g", 0, 0.3439, 0], ["Ga", "4i", 0, 0, 0.3466], ["Ga", "4j", 0.5, 0, 0.1933]], "relaxed_in": "r²SCAN", "starting_structure": "a calculated one from the Alexandria database"}, "ground_state": {"method": "r²SCAN", "program": "dft", "energy_above_hull_meV_per_atom": 12, "magnetic_order": "ferromagnetic", "kind_of_order_is_decided_in_this_method": false}, "notes_on_the_results": {"notes": ["Spin–orbit coupling is added to the collinear state by second variation. In r²SCAN the spin moments within atomic spheres are Co1 1.76, Co2 1.69, Ga1 −0.05 μB.", "The easiest direction is b. Spins along c cost 0.242 meV per magnetic atom more, and along a, the hardest, 0.243. The barrier between the first two is K = 1.29 MJ/m³, to within about 0.06 from the k-points and how they are summed.", "In meV per magnetic atom, the energy along c less that along b is made of +0.258 from spin–orbit coupling in second variation with smearing, +0.009 from removing the smearing and −0.024 from the dipolar fields between the atoms (without a sample's shape). Half the change in each element's spin–orbit energy is Ca −0.001, Co +0.245, Ga +0.011. That splits what two elements cause together equally between them, and would add up to the first part if second order were exact.", "Orbital moments are means over a site's atoms, projected on orthogonalised (Löwdin) atomic orbitals, in second variation, and positive where parallel to the atom's spin.", "The dipolar part is summed over the spin density of the run without spin–orbit coupling. It leaves out each atom's field on itself, taking an atom to be all the points that lie nearest to it.", "In its projected form, r²SCAN sees the spin density only along the direction that is being tested, so a tilt of the spins away from that direction has no exchange field. Symmetry lets the spins cant when they lie along some of these directions. The projected form leaves out the energy of that canting, which can exceed the whole anisotropy, and reverse its sign.", "The finest k-mesh has 2,592 points. The directions' energies are summed on it by tetrahedra, which have no smearing but converge more slowly with the k-mesh. The density, the spin and orbital moments and the elements' shares have a Gaussian smearing of 0.1 eV. The PAW data and the cutoff, of 561 eV, are the defaults of the DFT code.", "The remaining notes are on the crystal's structure and ground state.", "The magnetic order is undecided, since the lowest states are too close to rank with confidence."]}, "run_times": {"this_property": ["r²SCAN single point (13 atoms, 324 k-points, spin-polarised): 83 s on 8 vCPUs (Intel Xeon).", "NumPy and SciPy, dipolar sum over the spin density: 13 s on 8 vCPUs (Intel Xeon).", "r²SCAN single point with force-theorem magnetic anisotropy, continued from the converged state (13 atoms, 324 k-points, 2,592-point k-mesh for the non-self-consistent bands, spin-polarised): 11 min on 8 vCPUs (Intel Xeon).", "Together these used 98 vCPU-minutes."]}}